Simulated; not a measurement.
{"formula": "HfCoSb", "space_group": "F-43m", "property": "relaxed structure and ground state", "method": {"name": "AM05", "program": "VASP 6.6.1", "in_general": "The crystal is relaxed with density functional theory in VASP, a plane-wave PAW code, using AM05, a GGA functional, with spin. DFT starts from a learned potential's guess (PET-MAD or PET-OMat) where that lies near the starting structure, and from the starting structure too where the guess goes far. A few collinear magnetic orders are tried wherever a moment survives, and the relaxation keeps the starting symmetry unless such an order lowers it. All this is at 0 K, for perfectly ordered crystals, without zero-point energy, spin–orbit coupling, a Hubbard U or long-range dispersion forces. VASP gives the energies, forces and stresses, and our own optimiser moves the atoms and the cell, with the stress corrected for the finite cutoff."}, "values": {"volume_Å3_per_atom": 17.86, "density_g_per_cm3": 11.13, "formation_energy_eV_per_atom": -0.744, "band_gap_eV": 1.15, "least_direct_gap_eV": 1.92, "magnetic_order": "none"}, "structure": {"cell": {"a": 5.984}, "sites": [["Hf", "4a", 0, 0, 0], ["Co", "4c", 0.25, 0.25, 0.25], ["Sb", "4b", 0.5, 0.5, 0.5]], "relaxed_in": "AM05", "starting_structure": "a calculated one from the Open Quantum Materials Database", "before_relaxation": {"space_group": "F-43m", "cell": {"a": 6.026}, "sites": [["Hf", "4a", 0, 0, 0], ["Co", "4c", 0.25, 0.25, 0.25], ["Sb", "4b", 0.5, 0.5, 0.5]]}}, "notes_on_the_results": {"notes": ["Relaxed HfCoSb: space group F-43m, 3 atoms in the primitive cell, 17.86 Å³ per atom, 11.13 g/cm³", "Neighbours: Hf has 4 Co at 2.59 Å and 6 Sb at 2.99 Å. Co has 4 Sb at 2.59 Å and 4 Hf at 2.59 Å. Sb has 4 Co at 2.59 Å and 6 Hf at 2.99 Å.", "Formation energy: −0.744 eV per atom, from hcp Hf (space group P6_3/mmc), ferromagnetic hcp Co (space group P6_3/mmc) and rhombohedral Sb (space group R-3m).", "Magnetism: no moments survive from a start with parallel spins.", "Band gap (AM05): 1.15 eV, indirect, from L to X. The least direct gap is 1.92 eV, at a point near k = (0.99, 0.12, 0). Here k is in the reciprocal axes of the conventional cell."]}, "run_times": {"this_calculation": ["The learned potential PET-OMat, first guess at the structure, which DFT may not use (3 atoms): 12 s on 4 vCPUs (AMD EPYC).", "VASP, AM05 single point, 2 runs (3 atoms): 22 s (7×7×7 k-mesh) and 25 s (5×5×5 k-mesh, spin-polarised, light settings) on 16 vCPUs (AMD EPYC).", "The learned potential PET-OMat, finite-difference Hessian to precondition DFT's relaxation (3 atoms): 8 s on 4 vCPUs (AMD EPYC).", "VASP, AM05 relaxation (3 atoms, 5×5×5 k-mesh, 3 steps): 37 s on 16 vCPUs (AMD EPYC).", "VASP, AM05 single point with band energies (3 atoms, 6×6×6 k-mesh, bands at 122 k-points): 39 s on 16 vCPUs (AMD EPYC).", "Together these used 34 vCPU-minutes."]}}